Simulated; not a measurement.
{"step": "Ta(NH3)I* → Ta(NH2)(HI)*", "face": "ε-TaN(10-11)", "about": "Part of a network of reactions for the thermal atomic layer deposition of TaN on itself. The slab was cut from the crystal at rev-vdW-DF2's lattice (a = 5.210, c = 2.913 Å), and is 9.2 Å thick, with its lowest 58% of atoms held and N outermost. In rev-vdW-DF2 it had the lowest surface energy of 12 endings with the film's own formula, of 4 low-index faces that aren't polar, each in its smallest cell. In rev-vdW-DF2's tests of this slab with Cl, CO and an adatom, a finer k-mesh than the energies' moved an energy of adsorption by up to 0.02 eV (0.7%), a wider cell (where the site was the same) by 0.006 eV (0.3%), and more held layers by 0.03 eV (1.1%), where the percentages are of those energies' mean size. Vibrations are taken on a rigid slab, so by the reduced mass the stretch of a bond to one of its N, other than H's, can be a quarter or more too low. The film is taken to be this form of the crystal, though it may grow in another, or be amorphous.", "method": "Plane-wave PAW DFT in our DFT code. rev-vdW-DF2 made the structures and vibrations, from starts that learned potentials proposed, and r²SCAN+rVV10, optB88-vdW and RPBE are single points on those structures. optB88-vdW is close kin to rev-vdW-DF2, so their agreement shows little, and RPBE has no dispersion, so it binds large fragments too weakly. A star marks what is adsorbed. Each fragment is alone in its cell on a clean face, where a film that grows is crowded and rough. Energies are electronic, with no zero-point energy unless they say so. The slab is Ta48N48, with its lowest 56 atoms held, in a cell of 1.12 nm² by 27.5 Å, with a dipole correction. Its k-mesh is 2×2 shifted for structures and 3×3 shifted for energies, which are extrapolated from a Gaussian smearing of 0.2 eV. Each energy had a search for lower electronic states. rev-vdW-DF2's also tested for a magnet, and the other methods have spin only where it found one. Wavenumbers are with the slab held still, so by the reduced mass the stretch of a bond to one of its atoms is too low, by up to about half where that atom is much the lighter. Reactants and products are each at their lowest found, and apart, from runs that aren't among those timed here. Atoms count as bonded within 1.22 times the sum of their covalent radii plus 0.1 Å, and hollows of different stacking aren't told apart.", "search": "The learned potential PET-MAD began 18 scans and 40 guesses with the bonds half made, and refined the lowest, which it also tried at 24 other places. Another learned potential climbed from 32 copies of the lowest tops. DFT tried 3 of the lowest paths, and a lower one may exist. Moves between sites and conformers are taken to be faster than the step. One calculator jumped between all these structures, which is the likely cause of any warning on its trajectory's energy.", "known_errors": ["Against 15 barriers of small molecules on Ru, Rh, Ir and NiAl, derived from measurements (three are those of functionals that match molecular beams, one of them RPBE), the mean absolute error was 0.41 eV (46% of the mean size) in rev-vdW-DF2, 0.50 (55%) in r²SCAN+rVV10, 0.35 (39%) in optB88-vdW and 0.16 (18%) in RPBE. On average rev-vdW-DF2 put the 7 from the gas 0.56 eV (77%) too low, the 5 splittings on the surface 0.29 eV (31%) too low and the 3 recombinations 0.28 eV (22%) too high. In rev-vdW-DF2, 29 differences between them of over 0.2 eV (0.87 on average) were 58% off, and 86% had the right sign. So rev-vdW-DF2 missed our pass mark (0.2 eV and 25%, with differences under 50% off and 85% right in sign). RPBE met it. Trends between faces are barely tested. No measured case had a halogen, a precursor or a large ligand, or was on Mo or a silicide.", "In all 26 whole reactions that were checked against tabulated enthalpies (of metal halides, carbonyls and RuO₄), all four methods put the way from the gaseous precursor to the film too far uphill, by a mean 1.6 to 1.9 eV a molecule (47% to 57% of the mean size). Their spread doesn't show this error, and how it's shared among the steps is unknown.", "A random 162 steps were searched again on PET-MAD alone, about three times as hard and from another seed. In rev-vdW-DF2 its top was over 0.1 eV lower (about 14% of a typical barrier) in 24, and that much higher in 11. Only 10 of the lower ones were converged saddles that lead to the products, and those were at most 0.5 eV lower.", "As a test of the program alone, VASP made r²SCAN+rVV10 single points on the same structures for 1099 steps of smaller fragments without spin. Its barriers differed from our DFT code's by a mean 0.004 eV (0.6% of their mean size), and by at most 0.03."], "outcome": "On the lowest proposed path DFT couldn't converge this step's saddle, so the barrier is only an estimate, which may be too high or too low. The top is no stationary point: DFT relaxed it with its reacting coordinates held where PET-MAD's path was highest, and with springs on any other bond within the adsorbate that was about to part. ", "reaction_energy_eV": {"rev-vdW-DF2": 1.22, "r²SCAN+rVV10": 1.33, "optB88-vdW": 1.26, "RPBE": 1.41, "range": "0.19 eV, 15% of their mean size (0.11 eV without RPBE)", "signs": "agree"}, "in_rev-vdW-DF2": {"apart": {"Ta(NH3)I*": "Ta to 2 N and 4 Ta; I to 1 Ta", "Ta(NH2)(HI)*": "Ta to 2 N and 4 Ta; I to 1 Ta; N to 1 Ta"}, "at_the_top": {"bonds_to_the_slab_Å": {"Ta1–N(s)": [2.0, 2.08], "Ta1–Ta(s)": [2.79, 2.83, 3.14, 3.17], "N3–Ta(s)": [2.43]}, "own_bonds_Å": {"Ta1–I2": 3.0, "Ta1–N3": 2.1, "I2–H4": 1.65, "N3–H5": 1.02, "N3–H6": 1.02}, "bader_charge_e": 0.75, "bader_charges_e": {"Ta1": 1.28, "I2": 0.06, "N3": -1.3, "H4": -0.02, "H5": 0.36, "H6": 0.37}, "work_function_eV": {"clean": 4.28, "with_it": 3.13}, "d_band_centre_of_the_bonded_atoms_when_clean_eV": 0.95, "largest_move_of_a_slab_atom_Å": 0.2, "wavenumbers_cm-1": "205i 2i 20 78 106 127 140 189 197 263 511 563 644 693 1475 1918 3333 3416", "structure_Å": "Ta1 0.00 0.00 0.92; I2 0.20 -0.97 3.75; N3 0.30 1.97 1.60; H4 0.55 0.63 3.90; H5 1.21 2.30 1.94; H6 -0.44 2.58 1.95; Ta(s) -1.71 0.07 -1.28; Ta(s) 0.29 -2.61 -0.86; Ta(s) 0.28 2.66 -0.73; N(s) 0.36 0.58 -0.95; Ta(s) 2.45 -0.06 -0.50; N(s) -1.20 -1.52 0.17"}}, "run_times": ["a search for a fragment's poses with the learned potential PET-MAD (102 atoms): 1,289 s on 16 vCPUs (Intel Xeon).", "a search for a step's saddles with the learned potential PET-MAD (102 atoms): 3,711 s on 16 vCPUs (Intel Xeon).", "rev-vdW-DF2 search for a saddle and its ends in our DFT code, with the learned potential PET-MAD choosing the steps (102 atoms): 21,561 s on 16 vCPUs (Intel Xeon).", "rev-vdW-DF2 relaxation of a slab in our DFT code (96 atoms): 72 s on 16 vCPUs (AMD EPYC).", "rev-vdW-DF2 single point on a slab in our DFT code, with a search for lower electronic states, 3 runs (96 to 102 atoms): 88 to 1,550 s each on 16 vCPUs (AMD EPYC, Intel Xeon).", "r²SCAN+rVV10 single point on a slab in our DFT code, with a search for lower electronic states, 2 runs (96 to 102 atoms): 280 to 358 s each on 16 vCPUs (AMD EPYC).", "optB88-vdW single point on a slab in our DFT code, with a search for lower electronic states, 2 runs (96 to 102 atoms): 112 to 127 s each on 16 vCPUs (AMD EPYC, Intel Xeon).", "RPBE single point on a slab in our DFT code, with a search for lower electronic states, 2 runs (96 to 102 atoms): 103 to 105 s each on 16 vCPUs (AMD EPYC, Intel Xeon).", "searches for saddles and their ends with a learned potential, and not DFT (102 atoms): 46 s on one shared H100.", "rev-vdW-DF2 force constants of an adsorbate by finite differences in our DFT code (102 atoms): 1,018 s on 16 vCPUs (AMD EPYC)."]}